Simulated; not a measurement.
{"formula": "Co3Bi2S2", "space_group": "C2/m", "property": "band gap", "method": {"name": "HSE06, without phonons or spin–orbit coupling", "program": "dft", "known_error": "In our tests HSE06 left no gap in two magnets that are measured to have one of about 1 eV or more."}, "notes": ["The calculation keeps the crystal's symmetry, so it could miss a gap that needs orbitals or charges to order, or atoms to pair.", "The remaining notes are on the crystal's structure and ground state.", "r²SCAN+rVV10 can give a metal moments that are too large, or that the real one lacks, and can choose the wrong order.", "r²SCAN puts the magnetic metals Cr, Fe and Co too low in energy beside many of their compounds, so this crystal's energy above the hull may be too high."], "caution": "Some of these results are doubtful; see the notes after them.", "values": {"band_gap_eV": 0.0}, "structure": {"cell": {"a": 10.847, "b": 7.912, "c": 7.859, "beta": 132.81}, "sites": [["Co", "4e", 0.25, 0.25, 0], ["Co", "4g", 0, 0.2395, 0], ["Co", "4i", 0.2346, 0, 0.2218], ["Bi", "4i", 0.0068, 0, 0.756], ["Bi", "4i", 0.4993, 0, 0.2486], ["S", "8j", 0.233, 0.2335, 0.7107]], "relaxed_in": "r²SCAN+rVV10", "starting_structure": "a guess, made by putting other elements into another crystal's structure, and relaxing or resizing it with learned potentials"}, "ground_state": {"method": "r²SCAN+rVV10", "program": "dft", "energy_above_hull_meV_per_atom": 108, "band_gap_eV": 0.0, "band_gap_with_spin_orbit_eV": 0.0, "magnetic_order": "antiferromagnetic"}, "notes_on_the_results": {"notes": ["HSE06's state is the lower of two that were found with the d or f orbitals filled differently, by 4 meV per atom.", "The moments change markedly in HSE06: one on Co is 1.28 μB, against 0.00 μB in r²SCAN+rVV10."]}, "run_times": {"this_property": ["HSE06 single point with band energies, 2 runs (28 atoms, 36 k-points, bands at 17 k-points, spin-polarised): 8.7 to 8.8 min each on 32 vCPUs (Intel Xeon).", "PBEsol+U single point, 2 runs (28 atoms, 8 k-points, spin-polarised): 47 s to 3.9 min each on 4 vCPUs (Intel Xeon).", "PBEsol+U search for the lowest filling of the orbitals (28 atoms, 8 k-points, spin-polarised, light settings): 9.1 min on 16 vCPUs (Intel Xeon).", "Together these used 12 vCPU-hours."]}}